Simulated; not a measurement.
{"formula": "Ga2AlN3", "space_group": "Imm2", "property": "electronic permittivity and Born charges", "method": {"name": "HSE06 perturbation theory, with the ions held, on the structure from r²SCAN", "program": "dft", "known_error": "In our tests of HSE06 on 19 crystals without moments, the electronic permittivity was typically 2% from the measured one, and at worst 35% too low."}, "notes": ["The indices and the reflectance, at normal incidence, hold well below the gap and above the vibrations, and the polarisability is by Clausius and Mossotti's relation. A single permittivity is a mean over directions, and the single index and the reflectance follow from the mean electronic permittivity. The principal indices are listed lowest first, and the birefringence is their spread.", "Tensors have x along a and y in the plane of a and b, and a Born tensor is that of the atom at its site's listed position, with a row for each direction of the field. An element's sites are numbered in the structure's order.", "The structure's stability wasn't tested in HSE06.", "The remaining notes are on the crystal's structure and ground state.", "The gap in r²SCAN is typically 20 to 30% too narrow, by our tests."], "values": {"electronic_permittivity": 4.81, "refractive_index": 2.19, "principal_refractive_indices": [2.192, 2.195, 2.195], "birefringence": 0.003, "reflectance_below_the_gap": 0.14, "electronic_polarisability_Å3_per_formula_unit": 8.86, "electronic_permittivity_tensor": [[4.82, 0, 0], [0, 4.82, 0], [0, 0, 4.81]], "born_charges_e": [{"site": "Ga", "mean": 2.64, "tensor": [[2.67, 0, 0], [0, 2.65, -0.15], [0, 0.19, 2.62]]}, {"site": "Al", "mean": 2.59, "tensor": [[2.53, 0, 0], [0, 2.59, 0], [0, 0, 2.66]]}, {"site": "N1", "mean": -2.61, "tensor": [[-2.52, 0, 0], [0, -2.65, 0], [0, 0, -2.65]]}, {"site": "N2", "mean": -2.64, "tensor": [[-2.67, 0, 0], [0, -2.62, 0], [0, 0.04, -2.62]]}]}, "structure": {"cell": {"a": 3.151, "b": 9.453, "c": 4.451}, "sites": [["Ga", "4d", 0, 0.3341, 0], ["Al", "2a", 0, 0, 0.0011], ["N", "2b", 0, 0.5, 0.7377], ["N", "4d", 0, 0.1627, 0.7565]], "relaxed_in": "r²SCAN", "starting_structure": "a calculated one from the Alexandria database"}, "ground_state": {"method": "r²SCAN", "program": "dft", "energy_above_hull_meV_per_atom": 13, "magnetic_order": "none"}, "run_times": {"this_property": ["HSE06 single point (6 atoms, 64 k-points): 9 s on 16 vCPUs (AMD EPYC).", "HSE06 DFPT permittivity and Born charges with their ground state (6 atoms, 64 k-points): 4.5 min on 16 vCPUs (Intel Xeon).", "HSE06 DFPT permittivity and Born charges with their ground state (6 atoms, 243 k-points, 400-point k-mesh for the field's response in a reduced basis, 1,792-point k-mesh for the sum of the electric susceptibility, 48-point k-mesh for the exact exchange in that response): 6.1 min on 32 vCPUs (AMD EPYC).", "Together these used 4.5 vCPU-hours."]}}